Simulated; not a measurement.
{"formula": "Cr2S3", "space_group": "P-31c", "property": "lattice thermal conductivity", "of": {"temperature_K": 300}, "method": {"name": "the phonons' Boltzmann equation with three-phonon, four-phonon and isotope scattering but none by spins, and wave-like tunnelling between branches, on forces from r²SCAN", "program": "The DFT code, phono3py 4.13 and FourPhonon 1.3, with our own scripts for the force constants", "known_error": "In our test of r²SCAN near 300 K on 44 crystals that are bonded in three dimensions, it lay typically 13% above single crystals' measured values and 50% above polycrystals', and one in ten was off by a factor of 2. None of those was a metal or a magnet, or held hydrogen."}, "notes": ["The conductivity is a mean over directions, for the perfect lattice as it is at 0 K, whether or not that survives to this temperature.", "The strongest bonds set the cubic forces' share, which says little of a loosely held atom.", "The carriers' medians are weighted by the heat that each mode carries, and that of the free path needn't be the product of the other two. These medians follow whichever modes still carry the heat, so more scattering can raise them.", "Branches are counted from the lowest at each wavevector.", "The phonons' mesh has 405 wavevectors, and a listed mode's share of the heat is that of all its equivalent wavevectors together. The modes nearest Γ also stand for the longer waves that the mesh misses, so their shares, and those of the lowest frequencies, depend on the mesh.", "Tunnelling between branches is in the conductivity, and is left out of the shares of the heat and of the medians.", "The grains' walls are taken to scatter every phonon. The values by axis within one grain have the bulk crystal's tunnelling.", "This cell is nearly made up of copies of a smaller one, whose branches it folds together, so tunnelling's share isn't settled. In our test, on structures that a learned potential relaxed and with its forces, practically pure MgO, Si and AlN in cells of 16 to 64 atoms got 11 to 25% less conductivity than in their own cells, and up to 22% of it counted as tunnelling, against under 1%.", "An element's sites are numbered in the order in which the structure lists them.", "The heat capacity and the diffusivity too are the vibrations' alone.", "Wavevectors q are in the reciprocal axes of the conventional cell.", "The remaining notes are on the crystal's structure and ground state.", "r²SCAN can choose the wrong magnetic order, or give one to a crystal that really has none."], "caution": "Some of these results are doubtful; see the notes after them.", "values": {"conductivity_W_per_m_K": 14, "conductivity_by_axis_W_per_m_K": {"a": 15, "b": 15, "c": 10}, "isotopically_pure_conductivity_W_per_m_K": 14, "conductivity_in_100_nm_grains_W_per_m_K": 7.4, "conductivity_by_axis_within_one_100_nm_grain_W_per_m_K": {"a": 8.6, "b": 8.6, "c": 5.2}, "frequency_below_which_heat_is_carried_in_100_nm_grains_cm-1": {"50%": 92, "90%": 175}, "percent_of_heat_by_the_lowest_three_branches_in_100_nm_grains": 55, "lattice_thermal_diffusivity_mm2_per_s": 6.5, "isochoric_heat_capacity_MJ_per_m3_K": 2.1, "heat_carriers": {"median_free_path_nm": 76, "median_speed_km_per_s": 3.3, "median_lifetime_ps": 22, "percent_of_heat_capacity_that_carries_half_the_heat": 1.4}, "frequency_below_which_heat_is_carried_cm-1": {"50%": 76, "90%": 142}, "percent_of_heat_by_frequency_cm-1": {"0 to 40": 15, "40 to 60": 21, "60 to 80": 19, "80 to 100": 19, "100 to 120": 12, "120 to 140": 4, "140 to 160": 3, "160 to 180": 3, "over 180": 5}, "percent_of_heat_by_branch": {"1": 24, "2": 18, "3": 27, "4": 7, "5": 9, "6": 4, "7 to 60": 12}, "modes_that_carry_the_most_heat": [{"branch": 3, "at": "q = (1/9, 0, 0)", "equivalent_wavevectors": 6, "frequency_cm-1": 44, "speed_km_per_s": 6.0, "lifetime_ps": 65, "percent_of_heat": 5.9}, {"branch": 1, "at": "q = (1/9, 0, 1/5)", "equivalent_wavevectors": 12, "frequency_cm-1": 32, "speed_km_per_s": 3.4, "lifetime_ps": 110, "percent_of_heat": 5.4}, {"branch": 3, "at": "q = (1/9, 0, 1/5)", "equivalent_wavevectors": 12, "frequency_cm-1": 57, "speed_km_per_s": 5.9, "lifetime_ps": 24, "percent_of_heat": 3.4}, {"branch": 3, "at": "q = (0, 0, 1/5)", "equivalent_wavevectors": 2, "frequency_cm-1": 33, "speed_km_per_s": 5.5, "lifetime_ps": 120, "percent_of_heat": 2.7}, {"branch": 3, "at": "q = (1/9, 1/9, 0)", "equivalent_wavevectors": 6, "frequency_cm-1": 75, "speed_km_per_s": 5.7, "lifetime_ps": 42, "percent_of_heat": 2.4}, {"branch": 2, "at": "q = (1/9, 0, 1/5)", "equivalent_wavevectors": 12, "frequency_cm-1": 35, "speed_km_per_s": 3.8, "lifetime_ps": 41, "percent_of_heat": 2.4}, {"branch": 1, "at": "q = (1/9, 0, 0)", "equivalent_wavevectors": 6, "frequency_cm-1": 26, "speed_km_per_s": 3.6, "lifetime_ps": 64, "percent_of_heat": 2.1}, {"branch": 1, "at": "q = (1/9, 0, 2/5)", "equivalent_wavevectors": 12, "frequency_cm-1": 48, "speed_km_per_s": 3.3, "lifetime_ps": 51, "percent_of_heat": 1.8}], "heat_capacity_weighted_anharmonic_linewidth_percent_of_frequency": 0.54, "cubic_forces_at_classical_thermal_displacements_percent_of_harmonic": 16, "four_phonon_percent_of_heat_carrying_phonons_scattering": 4, "tunnelling_percent_of_conductivity": null}, "measured": ["Measured on Cr2S3 (phase not stated): thermal conductivity 2.43 W/(m K)."], "structure": {"cell": {"a": 5.953, "c": 11.265}, "sites": [["Cr", "2b", 0, 0, 0], ["Cr", "2c", "1/3", "2/3", 0.25], ["Cr", "4f", "1/3", "2/3", 0.5127], ["S", "12i", 0.0158, 0.343, 0.1193]], "relaxed_in": "r²SCAN", "starting_structure": "a calculated one from the Materials Project"}, "ground_state": {"method": "r²SCAN", "program": "dft", "energy_above_hull_meV_per_atom": 0, "magnetic_order": "ferrimagnetic", "kind_of_order_is_decided_in_this_method": false}, "notes_on_the_results": {"notes": ["The force constants were fitted to the forces in 70 randomly displaced supercells, without the long-range forces of Born charges, which couldn't be calculated.", "The forces are those of the ferrimagnetic state that was calculated, at 0 K. Its spins then have less symmetry than the crystal, so the fit averages the force constants over their domains, and misses the harmonic forces by 4.7%. Heat that the spins carry is left out, and so is their scattering of phonons. That scattering would lower the lattice's part, above all where the spins are disordered. In our test at 300 K, MnF₂, MnO and MnTe, and NiO and Fe₂O₃ with a U, came out at 0.7 to 1.4 times their measured conductivities, but Cr₂O₃ at 3.4 times.", "The conductivity would be 4% higher without four-phonon scattering, and unchanged in the relaxation-time approximation.", "Our own correction for the longest sound waves, which phono3py's mesh samples poorly, gives 11% of the conductivity.", "Tunnelling isn't calculated again for the mean values without four-phonon scattering, with one isotope of each element and in grains, but is held at 0.27 W/(m K).", "By the fitted force constants, the lowest optical mode at Γ is 80 cm⁻¹, moving the atoms mostly perpendicular to c, with 51% of its kinetic energy on Cr (37% on Cr3 and 14% on Cr1) and 49% on S; and the lowest mode of the waves that double the cell, at A, is 54 cm⁻¹, moving the atoms mostly perpendicular to c, with 52% of its kinetic energy on Cr (30% on Cr3 and 13% on Cr1) and 48% on S.", "A separate calculation of its harmonic spectrum, by frozen waves, found no imaginary mode at its own wavevectors.", "The remaining notes are on the crystal's structure and ground state.", "The magnetic order is undecided, since the lowest states are too close to rank with confidence.", "In its magnetic order, a distortion shifts atoms by up to 0.04 Å, which is averaged out in the structure that is given.", "Without a U, the gap in r²SCAN of a compound with moments on an open d shell can be several times too narrow."]}, "run_times": {"this_property": ["Drawing of randomly displaced supercells: 2 s on 4 vCPUs (AMD EPYC).", "r²SCAN single point, 74 runs (spin-polarised): from 23 s (60 atoms, 6 k-points) to 95 s (100 atoms, 6 k-points) on 16 vCPUs (AMD EPYC), summing to 62 min.", "PBEsol+U single point, 12 runs (20 atoms, 32 k-points, spin-polarised): from 11 s (light settings) to 60 s on 4 vCPUs (AMD EPYC), summing to 7.4 min.", "PBEsol+U single point, 2 runs (20 atoms, spin-polarised): 12 s (150 k-points) and 19 s (192 k-points) on 16 vCPUs (AMD EPYC).", "PBEsol+U search for the lowest filling of the orbitals, 2 runs (20 atoms, 9 k-points, spin-polarised, light settings): 8 s each on 4 vCPUs (AMD EPYC).", "PBEsol+U relaxation (20 atoms, 75 k-points, spin-polarised, 6 steps): 17 s on 16 vCPUs (AMD EPYC).", "PBEsol+U single point with band energies, 2 runs (20 atoms, 150 k-points, spin-polarised): 13 s (bands at 3 k-points) and 31 s (bands at 69 k-points) on 16 vCPUs (AMD EPYC).", "PBEsol+U DFPT permittivity and Born charges with their ground state, 2 runs (20 atoms, spin-polarised): 11 min (150 k-points, 600-point k-mesh for the field's response in a reduced basis) and 50 min (576 k-points) on 32 vCPUs.", "phono3py and FourPhonon, phonon Boltzmann transport with three-phonon scattering and randomly sampled four-phonon processes, after a fit of force constants to given forces (20 atoms, 405 three-phonon q-points): 4.0 min on 16 vCPUs (AMD EPYC).", "Together these used 51 vCPU-hours."]}}